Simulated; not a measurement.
{"formula": "AlPO4", "space_group": "P6_222", "property": "vacancy", "of": {"defect": "P vacancy", "charge": 0}, "method": {"name": "r²SCAN supercell, relaxed in a fixed cell", "program": "dft", "known_error": "In 25 pure metals the vacancy's energy was 0.3 eV from the measured one on average and up to 1.1 eV off, and five vacancies other than O's in compounds with a gap were 0.2 to 1.1 eV too low; no alloy or metallic compound was checked, and of magnetic compounds only two oxides, whose O vacancies were 0.3 and 0.9 eV too high."}, "notes": ["It is in a supercell of 72 atoms that repeats every 10.2 Å.", "In the compound the chemical potential of P is at most its element's, and wherever it is lower, the vacancy costs less by as much.", "Only the neutral defect was calculated, though in a crystal with a gap a charged one may cost less.", "The remaining notes are on the crystal's structure and ground state.", "A real form can lie above another if it is made at high pressure or temperature. DFT can also misrank two forms, as r²SCAN puts rutile above anatase, and hcp Co above bcc.", "The gap in r²SCAN is typically 20 to 30% too narrow, by our tests."], "caution": "The crystal's structure or ground state is in some doubt; see the notes after the results.", "values": {"formation_energy_with_its_atom_put_in_its_element_eV": 14.23, "the_same_with_no_atom_moved_eV": 18.42, "element_as": "black P (space group Cmce; measured enthalpies usually start from red P or else from white P, which lies higher)", "change_of_net_moment_muB": 1.0}, "structure": {"cell": {"a": 5.122, "c": 11.27}, "sites": [["Al", "3c", 0.5, 0, 0], ["P", "3d", 0.5, 0, 0.5], ["O", "12k", 0.1939, 0.4203, 0.2441]], "relaxed_in": "r²SCAN", "starting_structure": "a measured one from the Crystallography Open Database"}, "ground_state": {"method": "r²SCAN", "program": "dft", "energy_above_hull_meV_per_atom": 14, "magnetic_order": "none"}, "notes_on_the_results": {"notes": ["Relaxing moves the nearest atoms: 4 O by 0.06 Å inwards. That counts only the distance from the site, and the whole move is up to 0.86 Å. The distances that shorten by 0.4 Å or more, to under 3.6 Å, are 2 O–O from 2.51 to 1.40 Å, 4 Al–O from 3.77 to 2.74 Å, 4 O–O from 4.21 to 3.12 Å and 4 O–O from 4.12 to 3.48 Å.", "The crystal's gap in r²SCAN is 6.23 eV, and the vacancy leaves 5.0 electrons in it, about 0.9 eV above the valence band (from 0.6 to 1.1 eV in this cell), and 2.0 electrons in it, about 1.6 eV above the valence band, and 1.0 empty states in it, about 2.7 eV above the valence band.", "A learned potential (PET-OMat) finds the crystal itself ready to distort, which may be its own error, so DFT started from the undistorted crystal. There was no general search for other minima, and one may be lower. Five further starting structures for DFT had a new bond or two between the vacancy's anions. Those gave no clearly lower form. Also relaxed: the same site from a starting structure with bonded anions, 0.68 eV higher (its largest move is O's 0.85 Å, its shortest new contact is O–O at 1.41 Å and its highest filled level lies about 1.7 eV above the valence band); the same site from a starting structure with bonded anions, 1.59 eV higher (its largest move is O's 0.90 Å, its shortest new contact is O–O at 1.41 Å and its highest filled level lies about 1.4 eV above the valence band); the same site from a starting structure with bonded anions, 1.67 eV higher (its largest move is O's 1.93 Å, its shortest new contact is O–O at 1.19 Å and its highest filled level lies about 0.5 eV above the valence band).", "The remaining notes are on the crystal's structure and ground state.", "Its volume ends 5% larger than in the measured structure from which it began, which is beyond the usual error.", "The crystal lies 14 meV per atom above another structure of this formula, a measured one (COD 9010367) in space group P3_121."]}, "run_times": {"this_property": ["The learned potential PET-OMat, relaxations of a supercell with a vacancy (71 atoms, 1 defect position): 1.8 min on 16 vCPUs (Intel Xeon).", "r²SCAN relaxation in a fixed cell, 13 runs (2×2×2 k-mesh): from 25 s (71 atoms, spin-polarised, 3 steps) to 72 s (71 atoms, spin-polarised, 11 steps) on 16 vCPUs (AMD EPYC), summing to 8.5 min.", "r²SCAN single point, 15 runs: from 22 s (71 atoms, 2×2×2 k-mesh, spin-polarised) to 46 s (71 atoms, 3×3×3 k-mesh, spin-polarised) on 16 vCPUs (AMD EPYC), summing to 7.4 min.", "r²SCAN single point, 2 runs (18 atoms): 10 s (32 k-points) and 12 s (108 k-points) on 4 vCPUs (AMD EPYC).", "Together these used 4.7 vCPU-hours.", "Its runs, timed or not, include those on the perfect crystal, but not any shared ones behind its element's energy."]}}